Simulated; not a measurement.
{"formula": "NaAg5F6", "space_group": "C2/m", "property": "lattice thermal conductivity", "of": {"temperature_K": 300}, "method": {"name": "harmonic phonons by finite displacements in r²SCAN", "program": "Our DFT code for the forces and phonopy 4.13 for the interpolation, with our own scripts for the force constants and sums", "known_error": "In our tests of r²SCAN, 11 of 136 crystals with a measured structure had an imaginary mode, and in 7 crystals whose lowest mode was at 20i to 73i cm⁻¹, VASP's lay within 9 cm⁻¹ of it."}, "notes": ["The remaining notes are on the crystal's structure and ground state.", "r²SCAN puts Cu's and Ag's filled d levels too high, so such a compound's gap is typically 1 to 2 eV too narrow, and can close."], "caution": "Some of these results are doubtful; see the notes after them.", "structure": {"cell": {"a": 6.304, "b": 9.819, "c": 5.703, "beta": 106.36}, "sites": [["Na", "2a", 0, 0, 0], ["Ag", "2d", 0, 0.5, 0.5], ["Ag", "4g", 0, 0.3497, 0], ["Ag", "4h", 0, 0.1895, 0.5], ["F", "4i", 0.2167, 0, 0.7299], ["F", "8j", 0.2283, 0.1583, 0.2234]], "relaxed_in": "r²SCAN", "starting_structure": "a calculated one from the Alexandria database"}, "values": {"conductivity_W_per_m_K": null}, "ground_state": {"method": "r²SCAN", "program": "our DFT code", "energy_above_hull_meV_per_atom": 14, "magnetic_order": "none"}, "notes_on_the_results": {"notes": ["No conductivity was calculated, since the Boltzmann equation needs every phonon to be real.", "There are imaginary modes at 5 of the 6 wavevectors that were calculated. The lowest calculated mode is 40i cm⁻¹ at Γ. It has 76% of its kinetic energy on Ag and 24% on F. So the crystal would distort at 0 K, unless zero-point motion prevents it. Heat can make such a structure stable, which harmonic phonons can't show."]}, "run_times": {"this_property": ["Our DFT code, r²SCAN single point, 99 runs: from 10 s (12 atoms, 360 k-points) to 84 s (24 atoms, 180 k-points) on 16 vCPUs, summing to 58 min.", "Our DFT code, r²SCAN DFPT permittivity and Born charges with their ground state (12 atoms, 240 k-points, further k-points of its own for the field's response): 10 min on 16 vCPUs (Intel Xeon).", "phonopy, phonon spectrum and thermal properties from given force constants (12 atoms): 3 s on 4 vCPUs (AMD EPYC).", "phonopy, phonon density of states from given force constants (12 atoms): 2 s on 4 vCPUs (AMD EPYC).", "Together these used 18 vCPU-hours."]}}